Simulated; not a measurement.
{"formula": "KNO3", "space_group": "R3m", "property": "Seebeck coefficient against doping and temperature", "of": {"carriers": "holes"}, "method": {"name": "Boltzmann equation at a constant relaxation time, on HSE06's bands with spin–orbit coupling, as our own script fitted them to its levels and r²SCAN's", "program": "The DFT code and BoltzTraP2 26.3.1", "known_error": "In our only tests with gaps over 1 eV in r²SCAN, on three oxides and TiCoSb, whose gaps reach 2.2 eV, it fell short of all 14 measured coefficients, typically by a third."}, "notes": ["BoltzTraP2 interpolated the bands from 85 k-points that symmetry leaves distinct, and misses further points near the edges by about 1 meV.", "Each mass is that of one parabolic band with as many holes and the same conductivity or Seebeck coefficient.", "The values without an axis are for grains of all orientations side by side.", "While one sign of carrier conducts, the coefficient depends on how the relaxation time changes with energy, and not on its length. The second set of values has scattering in proportion to the density of states, which in doped crystals missed measurements by more, nearly always falling short, and sometimes had the wrong sign.", "Doping only moves the Fermi level in the static crystal's bands, which is crude at 10²¹ per cm³. Phonon drag and polarons are left out, and whether the crystal can be so doped or so heated isn't calculated.", "The remaining notes are on the crystal's structure and ground state.", "The gap in r²SCAN is typically 20 to 30% too narrow, by our tests."], "caution": "Some of these results are doubtful; see the notes after them.", "structure": {"cell": {"a": 5.446, "c": 8.827}, "sites": [["K", "3a", 0, 0, 0], ["N", "3a", 0, 0, 0.4362], ["O", "9b", 0.1329, 0.8671, 0.4348]], "relaxed_in": "r²SCAN", "starting_structure": "a measured one from the Crystallography Open Database"}, "values": {"net_doping_per_cm3": [1e+18, 1e+19, 1e+20, 1e+21], "seebeck_coefficient_microvolt_per_K": {"300 K": [685, 487, 292, 123], "600 K": [777, 579, 381, 192], "900 K": [816, 618, 420, 223]}, "seebeck_coefficient_with_scattering_by_density_of_states_microvolt_per_K": {"300 K": [623, 425, 232, 70], "600 K": [713, 514, 318, 130], "900 K": [761, 563, 365, 170]}, "seebeck_coefficient_by_axis_microvolt_per_K": {"a": {"300 K": [686, 488, 293, 125], "600 K": [778, 580, 383, 193], "900 K": [817, 619, 421, 224]}, "c": {"300 K": [676, 478, 282, 109], "600 K": [760, 562, 365, 175], "900 K": [804, 606, 408, 212]}}, "conductivity_over_relaxation_time_1e18_per_ohm_m_s": {"300 K": [0.0071, 0.071, 0.71, 6.4], "600 K": [0.0057, 0.057, 0.57, 5.2], "900 K": [0.0044, 0.043, 0.43, 4.0]}, "conductivity_over_relaxation_time_by_axis_1e18_per_ohm_m_s": {"a": {"300 K": [0.0096, 0.096, 0.95, 8.8], "600 K": [0.0078, 0.078, 0.78, 7.2], "900 K": [0.006, 0.06, 0.59, 5.6]}, "c": {"300 K": [0.0021, 0.021, 0.21, 1.8], "600 K": [0.0015, 0.015, 0.15, 1.3], "900 K": [0.0011, 0.011, 0.11, 0.96]}}, "fermi_level_below_the_valence_band_top_eV": {"300 K": [-0.14, -0.08, -0.02, 0.07], "600 K": [-0.35, -0.23, -0.11, 0.03], "900 K": [-0.58, -0.4, -0.22, -0.03]}, "conductivity_mass_in_electron_masses": {"300 K": [4.0, 4.0, 4.0, 4.4], "600 K": [4.9, 4.9, 5.0, 5.4], "900 K": [6.5, 6.5, 6.5, 7.0]}, "seebeck_mass_in_electron_masses": {"300 K": [4.4, 4.4, 4.4, 4.7], "600 K": [4.5, 4.5, 4.5, 4.5], "900 K": [4.1, 4.1, 4.0, 3.9]}, "highest_power_factor_over_relaxation_time_1e10_W_per_m_K2_s": {"300 K": 9.8, "600 K": 19, "900 K": 20}, "doping_at_that_power_factor_per_cm3": {"300 K": 8e+20, "600 K": 1e+21, "900 K": 1e+21}, "seebeck_coefficient_at_that_power_factor_microvolt_per_K": {"300 K": 137, "600 K": 192, "900 K": 223}, "gap_of_these_bands_eV": 5.12}, "ground_state": {"method": "r²SCAN", "program": "dft", "energy_above_hull_meV_per_atom": 0, "magnetic_order": "none"}, "notes_on_the_results": {"notes": ["The bands are r²SCAN's, corrected by a fit to HSE06's own levels at 62 k-points. Near the edges the fit misses a point that is left out of it by about 3 meV, on average.", "The bands have a gap of 5.12 eV, against a gap of 3.63 eV in r²SCAN with spin–orbit coupling.", "Within 0.3 eV of their top, the valence bands have maxima at the zone-boundary point k = (0, 0, 1.5) (one valley). Here k is in the reciprocal axes of the conventional cell. Valleys with a barrier of under 15 meV between them count as one.", "The highest power factor is sought among the dopings of 10¹⁷ to 10²¹ per cm³ that give the coefficient the carriers' own sign, and leave the Fermi level within 0.5 eV of the gap. At 600 and 900 K it is still rising at one of those limits."]}, "run_times": {"this_property": ["r²SCAN+SOC single point with band energies (5 atoms, 175 k-points, bands at 85 k-points): 8 s on 16 vCPUs (AMD EPYC).", "r²SCAN+SOC single point with band energies, 2 runs (5 atoms, 175 k-points): 10 s (bands at 20 k-points) and 11 s (bands at 14 k-points) on 4 vCPUs (AMD EPYC).", "Gaussian-process model of a hybrid's correction to the bands, 3 runs: 1 to 2 s each on 4 vCPUs (Intel Xeon), summing to 4 s.", "HSE06+SOC single point with band energies, 2 runs (5 atoms, 80 k-points, light settings): 38 s (bands at 20 k-points) and 43 s (bands at 28 k-points) on 16 vCPUs (AMD EPYC).", "BoltzTraP2, band interpolation and Boltzmann transport (5 atoms, 4 bands, 85 irreducible k-points): 6 s on 4 vCPUs (Intel Xeon).", "BoltzTraP2, band interpolation and search for valleys (5 atoms, 4 bands, 85 irreducible k-points): 3 s on 4 vCPUs (Intel Xeon).", "Together these used 26 vCPU-minutes."]}}